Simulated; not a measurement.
{"formula": "CaCu6O8", "space_group": "Fm-3m", "property": "phonon spectrum", "method": {"name": "harmonic phonons by finite displacements in r²SCAN", "program": "The DFT code for the forces and phonopy 4.13 for the interpolation, with our own scripts for the force constants and sums", "known_error": "In our tests on crystals that r²SCAN makes magnetic metals, the highest optical frequency at Γ, without any longitudinal shift, was typically 4% from the measured one and at worst 19% (12 crystals), but it gave a stable ferromagnet (hcp Co) a large imaginary mode in two programs."}, "notes": ["The force constants are from frozen waves at 5 distinct wavevectors, on a superlattice that is at least 12 Å across.", "Its magnetic state has less symmetry than its space group, as has any distortion that comes with it, which can split modes, and where it makes two kinds of one named point, the softer is listed.", "The electrons are smeared by 0.15 eV, which weakens any anomaly that comes from the Fermi surface.", "The sums over the modes are given whether or not the crystal survives to each temperature, and leave out anharmonicity, thermal expansion, the electrons' part and the spins' part.", "The forces are those of its calculated ferrimagnetic order at 0 K.", "The k-points can move a metal's low modes far: in our tests a denser mesh raised one by half in one metal, and made a large imaginary one real in another.", "The spectrum is that of this magnetic state, and weak moments that the real metal lacks could hide an instability.", "An instability that the Fermi surface causes between the calculated wavevectors could be missed, as could a weak one to a uniform strain.", "The Debye temperature is that of a Debye spectrum with the same mean frequency, and can lie far from the usual one, which rests on the sound waves.", "The dispersion's lines are in the reciprocal axes of the conventional cell, and run from Γ up to the wave that doubles the primitive cell. A point with * is interpolated, which is least sure for the lowest branches, and can make a real mode imaginary. The moments make some equivalent directions unlike. Each line is only one of those, and its indices don't say which.", "The remaining notes are on the crystal's structure and ground state.", "Without a U, r²SCAN can turn an insulating oxide or halide with moments into a metal.", "r²SCAN can give a metal moments that are too large, or that the real one lacks, and can choose the wrong order."], "caution": "Some of these results are doubtful; see the notes after them.", "structure": {"cell": {"a": 9.156}, "sites": [["Ca", "4a", 0, 0, 0], ["Cu", "24d", 0, 0.25, 0.25], ["O", "32f", 0.1458, 0.1458, 0.1458]], "relaxed_in": "r²SCAN", "starting_structure": "a calculated one from the Materials Project"}, "values": {"has_imaginary_modes": false, "highest_frequency_cm-1": 578, "optical_frequencies_at_gamma_cm-1": [129, 142, 147, 147, 150, 187, 187, 190, 199, 202, 203, 239, 240, 243, 328, 340, 344, 346, 346, 379, 384, 398, 412, 420, 431, 433, 436, 438, 459, 476, 477, 493, 498, 500, 508, 539, 550, 553, 556, 567, 568, 578], "frequencies_at_zone_boundary_cm-1": {"L": [76, 78, 113, 117, 151, 156, 172, 175, 181, 188, 190, 197, 198, 198, 213, 213, 248, 281, 306, 312, 316, 396, 406, 411, 415, 422, 423, 441, 458, 467, 467, 469, 481, 492, 503, 508, 509, 522, 528, 534, 536, 542, 546, 559, 566], "X": [97, 103, 131, 144, 144, 152, 155, 160, 163, 169, 170, 183, 205, 209, 257, 263, 268, 268, 274, 282, 286, 381, 385, 422, 432, 452, 452, 453, 467, 471, 476, 478, 486, 487, 491, 493, 509, 517, 518, 528, 529, 540, 545, 556, 563]}, "dispersion_cm-1": {"(ζ, 0, 0)": {"ζ = 0": [0, 0, 0, 129, 142, 147, 147, 150, 187, 187, 190, 199, 202, 203, 239, 240, 243, 328, 340, 344, 346, 346, 379, 384, 398, 411, 420, 431, 433, 436, 438, 459, 476, 477, 493, 498, 500, 508, 539, 550, 553, 556, 567, 568, 578], "ζ = 1/2*": [59, 59, 112, 135, 149, 152, 153, 159, 176, 179, 184, 186, 196, 204, 233, 242, 244, 293, 317, 317, 318, 380, 398, 400, 412, 430, 434, 440, 445, 451, 457, 468, 477, 486, 495, 500, 506, 506, 535, 542, 543, 553, 554, 556, 573], "ζ = 1": [102, 103, 133, 145, 148, 150, 161, 162, 162, 168, 171, 185, 206, 207, 255, 260, 262, 266, 267, 286, 287, 383, 409, 412, 437, 442, 449, 460, 465, 478, 479, 483, 484, 486, 493, 508, 517, 518, 520, 521, 530, 532, 542, 554, 559]}, "(ζ, ζ, 0)": {"ζ = 0": [0, 0, 0, 129, 142, 147, 147, 150, 187, 187, 190, 199, 202, 203, 239, 240, 243, 328, 340, 344, 346, 346, 379, 384, 398, 411, 420, 431, 433, 436, 438, 459, 476, 477, 493, 498, 500, 508, 539, 550, 553, 556, 567, 568, 578], "ζ = 1/2*": [71, 82, 126, 132, 141, 148, 149, 172, 178, 184, 189, 195, 203, 206, 208, 228, 260, 282, 302, 303, 308, 376, 393, 412, 418, 428, 433, 448, 463, 465, 465, 468, 475, 487, 495, 499, 504, 520, 526, 538, 541, 543, 544, 549, 567], "ζ = 1": [97, 103, 131, 144, 144, 152, 155, 160, 163, 169, 170, 183, 205, 209, 257, 263, 268, 268, 274, 282, 286, 381, 385, 422, 432, 452, 452, 453, 467, 471, 476, 478, 486, 487, 491, 493, 509, 517, 518, 528, 529, 540, 545, 556, 563]}, "(ζ, ζ, ζ)": {"ζ = 0": [0, 0, 0, 129, 142, 147, 147, 150, 187, 187, 190, 199, 202, 203, 239, 240, 243, 328, 340, 344, 346, 346, 379, 384, 398, 411, 420, 431, 433, 436, 438, 459, 476, 477, 493, 498, 500, 508, 539, 550, 553, 556, 567, 568, 578], "ζ = 1/4*": [45, 45, 98, 131, 135, 151, 157, 160, 183, 185, 189, 195, 197, 198, 228, 231, 245, 307, 323, 324, 328, 367, 390, 400, 407, 419, 432, 437, 439, 442, 448, 463, 480, 486, 496, 501, 503, 509, 534, 544, 549, 551, 558, 559, 571], "ζ = 1/2": [78, 79, 113, 114, 151, 155, 174, 176, 184, 187, 187, 189, 200, 201, 207, 211, 248, 285, 308, 308, 314, 394, 396, 402, 403, 415, 442, 446, 450, 458, 466, 474, 480, 492, 499, 503, 509, 515, 534, 537, 538, 540, 546, 549, 562]}}, "density_of_states": {"bin_width_cm-1": 40, "percent_of_modes": [0, 2, 4, 10, 13, 6, 5, 6, 1, 3, 9, 13, 12, 13, 3]}, "mean_frequency_cm-1": 348, "mean_frequency_by_element_cm-1": {"Ca": 275, "Cu": 233, "O": 444}, "debye_temperature_of_the_mean_frequency_K": 668, "widest_gap_cm-1": 0, "zero_point_energy_meV_per_atom": 64.7, "vibrational_free_energy_meV_per_atom": {"50 K": 65, "100 K": 63, "200 K": 55, "298 K": 40, "600 K": -44, "1000 K": -210}, "vibrational_entropy_J_per_K_mol_atoms": {"50 K": 0.9, "100 K": 3.9, "200 K": 11.6, "298 K": 18.5, "600 K": 33.7, "1000 K": 45.9}, "isochoric_heat_capacity_J_per_K_mol_atoms": {"50 K": 2.2, "100 K": 7.1, "200 K": 15.2, "298 K": 19.4, "600 K": 23.3, "1000 K": 24.3}, "isochoric_specific_heat_at_298_K_J_per_g_K": 0.529, "mean_on_site_force_constant_N_per_m": {"Ca": 201, "Cu": 262, "O": 198}, "rms_displacement_along_one_axis_at_298_K_Å": {"Ca": 0.071, "Cu": 0.072, "O": 0.079}, "rms_displacement_along_one_axis_at_0_K_Å": {"Ca": 0.043, "Cu": 0.039, "O": 0.053}}, "ground_state": {"method": "r²SCAN", "program": "dft", "energy_above_hull_meV_per_atom": 78, "magnetic_order": "ferrimagnetic", "kind_of_order_is_decided_in_this_method": false}, "notes_on_the_results": {"notes": ["The zone's boundary is listed only where a wave doubles the cell. The softest mode there has 67% of its kinetic energy on Cu and 25% on O, and moves the atoms mostly across the wavevector.", "The spectrum has no gap wider than 6 cm⁻¹.", "It's calculated as a metal, without LO–TO splitting, so if the real crystal has a gap, the top of each band of modes may be too low.", "The remaining notes are on the crystal's structure and ground state.", "The magnetic order is undecided, since the lowest states are too close to rank with confidence.", "In its magnetic order, a distortion strains the crystal by up to 0.5% and shifts atoms by up to 0.03 Å, which is averaged out in the structure that is given."]}, "run_times": {"this_property": ["r²SCAN single point, 70 runs (spin-polarised): from 23 s (15 atoms, 8×8×8 k-mesh) to 6.9 min (30 atoms, 256 k-points) on 16 vCPUs, summing to 3.4 h.", "phonopy, phonon spectrum and thermal properties from given force constants (15 atoms): 2 s on 4 vCPUs (AMD EPYC).", "phonopy, phonon density of states from given force constants (15 atoms): 2 s on 4 vCPUs (AMD EPYC).", "phonopy, phonon dispersion from given force constants (15 atoms): 2 s on 4 vCPUs (AMD EPYC).", "Together these used 54 vCPU-hours."]}}